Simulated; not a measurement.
{"formula": "LaAuO2", "space_group": "Immm", "property": "orbital make-up of the electronic states", "method": {"name": "r²SCAN, with Löwdin's projections of the states", "program": "our DFT code", "known_error": "In our tests on 61 crystals, our DFT code and VASP agreed within 0.05 eV on a centre and 1 point on a share nine times in ten, but another choice of orbitals often changes a share by 10 to 60% of itself, and typically moves a centre by 0.1 eV, or by 0.3 for an early metal's d and 0.7 for a metal's p."}, "notes": ["Our DFT code projects the states on free atoms' orbitals, made orthogonal by Löwdin's method, and our own script averages over energy, so counts and shares are approximate.", "A shell's centre is the mean energy of the middle 80% of its filled states, over all its element's atoms, and its marks are the means around their 10% and 90% points. Its count includes its share of the bonds, so a formally empty shell has one too.", "What a shell has below the lowest energy that is counted, as in the 2s bands of N, O and F, is left out, so its count can be short.", "Energies are from the valence-band top, and states are counted down to −12 eV. A shell may have gaps between its marks, so its centre is a mean and needn't be a level. Weight in a distant band can pull a mark far out, and the centre too.", "The shares of the highest filled and the lowest empty state are means over any states that are degenerate with them. Those within 0.3 eV can differ, since a flatter band nearby can outweigh that state.", "The d shell of La is wide enough to take in part of the neighbours' states, so its weight in the filled states can be too high.", "The f shell of La is empty in the free atom, so its count is mixed in from other states, and its weight in the filled states depends much on the projection.", "r²SCAN puts the empty f levels of La too low, so their share of the lowest empty states can be too high.", "These states are calculated without spin–orbit coupling, which would split Au 5d.", "The remaining notes are on the crystal's structure and ground state.", "In our tests on compounds of Rh, Ir, Pd, Pt or Au with oxygen or a halogen, the gap in r²SCAN was typically 30 to 50% narrower than HSE06's, which may itself be too wide.", "With spin–orbit coupling a gap in r²SCAN is usually too narrow, so it needn't be nearer the real one than the gap without."], "caution": "Some of these results are doubtful; see the notes after them.", "structure": {"cell": {"a": 3.843, "b": 6.301, "c": 12.372}, "sites": [["La", "4i", 0, 0, 0.3016], ["Au", "4g", 0, 0.247, 0], ["O", "8l", 0, 0.2596, 0.1627]], "relaxed_in": "r²SCAN", "starting_structure": "a calculated one from the Alexandria database"}, "values": {"filled_shells": {"La 5d": {"electrons_per_atom": 1.2, "centre_eV": -3.49, "lower_mark_eV": -5.5, "upper_mark_eV": -1.4}, "La 4f": {"electrons_per_atom": 0.2, "centre_eV": -2.42, "lower_mark_eV": -4.7, "upper_mark_eV": -1.0}, "Au 5d": {"electrons_per_atom": 9.4, "centre_eV": -3.24, "lower_mark_eV": -5.2, "upper_mark_eV": -1.2}, "O 2p": {"electrons_per_atom": 4.8, "centre_eV": -3.21, "lower_mark_eV": -5.5, "upper_mark_eV": -1.2}}, "shares_within_0.3_eV_of_the_valence_band_top_percent": {"Au 5d": 55, "O 2p": 19, "La 5d": 1, "La 4f": 1, "the rest": 23}, "shares_within_0.3_eV_of_the_conduction_band_bottom_percent": {"La 5d": 31, "O 2p": 6, "La 4f": 4, "Au 5d": 3, "the rest": 56}, "shares_of_the_highest_filled_state_percent": {"Au 5d": 56, "O 2p": 21, "La 4f": 1, "La 5d": 1, "the rest": 21}, "shares_of_the_lowest_empty_state_percent": {"La 5d": 32, "O 2p": 4, "La 4f": 3, "Au 5d": 2, "the rest": 59}}, "ground_state": {"method": "r²SCAN", "program": "our DFT code", "energy_above_hull_meV_per_atom": 76, "magnetic_order": "none"}, "notes_on_the_results": {"notes": ["The rest of the states lies in shells that aren't named, such as most elements' outer s, or in no orbital, as between the atoms. At the conduction-band bottom it is so large that the named shells are a poor description. Most metals' empty p shells aren't projected on, so their neighbours' counts and shares take in part of that weight.", "The remaining notes are on the crystal's structure and ground state.", "Another structure of this formula, one from the Materials Project in space group P6_3/mmc, lies 14 meV per atom below the crystal."]}, "run_times": {"this_property": ["Our DFT code, r²SCAN single point with density of states (8 atoms, 7×7×7 k-mesh, 15×15×15 k-mesh for the density of states): 18 s on 16 vCPUs (AMD EPYC)."]}}